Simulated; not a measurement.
{"material": "MgRh on α-Ga₂O₃(11-20)", "family": "contacts to zinc oxide and gallium oxide", "design": {"semiconductor": "alpha-Ga2O3", "face": "(11-20)", "contact": "MgRh"}, "name": "MgRh on α-Ga₂O₃(11-20)", "semiconductor": "alpha-Ga2O3", "semiconductor_face": "(11-20)", "contact": "MgRh", "contact_structure": "relaxed from COD 1539836", "contact_space_group": "Pm-3m", "spin": "none, so any magnetic order is left out", "terminating_element": null, "segregated_element": null, "method": "Periodic cells of alternating semiconductor and contact, each with two interfaces and its own orientation of the contact, which takes the strain. The learned potential PET-MAD chose each cell's endings and arrangement. Our DFT code then relaxed all but the semiconductor's middle in r²SCAN (PAW, 480 eV). A barrier joins r²SCAN's Fermi level to the bulk's HSE06 band edges through the electrostatic potential in that middle, with spin–orbit coupling in the valence edge. It and the interface energy are means of the cell's two interfaces. The interface energy is against the bulk semiconductor and the strained contact, whose strain energy is the learned potential's, at the chemical potentials given, which are in the middle of any range that is left free, and against the pure element for any added atoms. That with no reservoir has each cell at the potentials that favour it least, of those that the two crystals allow. A relaxation has settled once its forces are under 0.12 eV/Å and the next step promises under 0.03 eV, or once they are under 0.35 eV/Å and two steps have gained under 0.03 eV.", "check_against_measurements": {"summary": "This method failed its comparison with measurements on such contacts. Against published electron barriers of 28 contacts on ZnO and β-Ga₂O₃, it was 0.57 eV off (root mean square), and 0.28 eV too low on average. The difference between two contacts was 0.75 eV off, which is worse than the 0.25 eV of predicting none, as it makes barriers vary with the metal far more than measured ones do. Compounds and interface energies are unchecked. That comparison came before the search was made to favour stoichiometric faces, and a rerun of most of its cases was still worse than predicting none. The calculated gaps of ZnO and β-Ga₂O₃ are only 2.50 and 4.19 eV, against a measured 3.35 (as quoted in Allen's thesis, University of Canterbury, 2008) and 4.88 (as quoted by Mock et al., Physical Review B 96, 245205, 2017), so hole barriers are probably too low. So these values are this method's, and aren't known to be a real contact's.", "properties": {}}, "notes": ["every interface is clean and at 0 K; the search lets the outer 3 to 4 Å of each crystal mix, which for a reactive metal can take up most or all of the contact, as that may be only 11 Å thick", "the search is short and can miss the lowest arrangement, and the barriers have no image lowering or band bending", "the k-mesh is shifted to leave out the zone's centre, so states at a band's very edge aren't sampled; a negative barrier means that the Fermi level lies in the band, and its size is rough", "VASP supplied the band edges' small steps from the k-mesh to the true extrema, and the spin–orbit shift", "in choosing the cells, any more or less O than a stoichiometric face has was priced at whichever end of the semiconductor's range of chemical potentials favours it least"], "caution": "Some of these results are doubtful; see the notes after them.", "electron_barrier_eV": 2.05, "hole_barrier_eV": 2.57, "hse06_band_gap_eV": 4.62, "interface_energy_J_per_m2": -0.52, "interface_energy_with_no_reservoir_J_per_m2": -0.32, "values_are": "means over the cells", "cells_without_a_result": 0, "barrier_standard_error_eV": 0.27, "barrier_standard_error_is": "from the 0.27 eV by which such a contact's cells usually scatter", "chemical_potentials_against_the_elements_eV": {"Ga": -2.59, "O": -1.72, "Mg": -0.47, "Rh": -0.47}, "cells": [{"contact_face": "(110)", "contact_strains_percent": [2.5, -6.9], "area_angstrom2": 38.7, "formula": "Ga36Mg20O54Rh18", "electron_barrier_eV": 2.05, "hole_barrier_eV": 2.57, "interface_energy_J_per_m2": -0.52, "k_mesh": [6, 4, 1], "largest_force_eV_per_angstrom": 0.06, "relaxation_settled": true, "thickest_mixed_layer_angstrom": 2.7, "contact_atoms": 38, "contact_atoms_over_3.6_angstrom_from_the_semiconductors": 16, "structure_from_the_learned_potential": {"lattice_angstrom": [[5.325, 0.0, 0.0], [0.659, 7.264, 0.0], [-0.789, 1.198, 38.077]], "species": ["Rh", "Mg", "Mg", "Mg", "Rh", "Rh", "Ga", "Rh", "Mg", "Rh", "Rh", "Mg", "Ga", "Mg", "Mg", "O", "O", "O", "O", "O", "O", "Ga", "Ga", "Ga", "Ga", "O", "O", "O", "O", "O", "O", "Ga", "Ga", "Ga", "Ga", "O", "O", "O", "O", "O", "O", "Ga", "Ga", "Ga", "Ga", "O", "O", "O", "O", "O", "O", "Ga", "Ga", "Ga", "Ga", "O", "O", "O", "O", "O", "O", "Ga", "Ga", "Ga", "Ga", "O", "O", "O", "O", "O", "O", "Ga", "Ga", "Ga", "Ga", "O", "O", "O", "O", "O", "O", "Ga", "Ga", "Ga", "Ga", "O", "O", "O", "O", "O", "O", "Ga", "Ga", "Ga", "Ga", "O", "O", "O", "O", "O", "O", "Mg", "Mg", "Ga", "Mg", "Rh", "Rh", "Mg", "Rh", "Ga", "Rh", "Rh", "Mg", "Mg", "Mg", "Rh", "Mg", "Mg", "Mg", "Rh", "Rh", "Rh", "Mg", "Mg", "Mg", "Rh", "Rh", "Rh"], "cartesian_positions_angstrom": [[4.905, 1.489, -15.76], [0.695, 3.905, -15.722], [4.434, 6.309, -15.703], [2.257, 1.56, -15.664], [1.765, 6.358, -15.661], [4.048, 2.905, -13.862], [2.745, 5.096, -13.779], [5.405, 5.102, -13.503], [0.2, 0.398, -13.471], [2.893, 0.35, -13.419], [1.504, 2.818, -13.267], [4.176, 2.651, -11.214], [1.72, 1.055, -11.193], [4.294, 6.221, -11.136], [1.982, 4.664, -11.099], [3.896, 4.407, -10.546], [2.374, 6.555, -10.542], [0.276, 1.792, -10.276], [2.878, 1.826, -9.828], [5.153, 6.594, -9.442], [1.153, 4.32, -9.417], [4.621, 4.679, -8.766], [1.662, 6.219, -8.726], [4.313, 1.062, -8.72], [1.38, 2.564, -8.724], [4.748, 2.892, -8.0], [0.919, 0.732, -7.97], [3.157, 5.45, -7.778], [5.819, 5.447, -7.194], [2.125, 2.916, -6.997], [3.545, 0.717, -6.993], [4.354, 6.212, -6.239], [1.963, 4.682, -6.236], [4.023, 2.583, -6.236], [1.645, 1.048, -6.221], [3.863, 4.343, -5.483], [2.456, 6.547, -5.479], [5.492, 1.817, -5.257], [2.828, 1.817, -4.722], [1.203, 4.343, -4.497], [5.113, 6.55, -4.497], [1.357, 2.582, -3.738], [4.298, 1.05, -3.738], [4.627, 4.682, -3.738], [1.687, 6.214, -3.738], [0.873, 0.713, -2.982], [4.781, 2.919, -2.982], [3.157, 5.448, -2.76], [5.819, 5.448, -2.225], [3.536, 0.713, -2.003], [2.119, 2.919, -2.003], [4.349, 6.214, -1.246], [1.965, 4.682, -1.246], [1.635, 1.05, -1.246], [4.019, 2.582, -1.246], [3.865, 4.345, -0.489], [2.449, 6.551, -0.489], [5.49, 1.816, -0.267], [2.827, 1.816, 0.267], [1.203, 4.345, 0.489], [5.111, 6.551, 0.489], [1.357, 2.582, 1.246], [4.298, 1.05, 1.246], [4.627, 4.682, 1.246], [1.687, 6.214, 1.246], [0.873, 0.713, 2.003], [4.781, 2.919, 2.003], [3.157, 5.448, 2.225], [0.494, 5.448, 2.76], [3.536, 0.713, 2.982], [2.119, 2.919, 2.982], [4.349, 6.214, 3.738], [1.965, 4.682, 3.738], [1.635, 1.05, 3.738], [4.019, 2.582, 3.738], [3.865, 4.344, 4.497], [2.45, 6.551, 4.497], [5.49, 1.816, 4.722], [2.829, 1.817, 5.256], [1.2, 4.344, 5.483], [5.118, 6.548, 5.479], [4.307, 1.05, 6.222], [1.359, 2.583, 6.234], [4.624, 4.682, 6.237], [1.689, 6.214, 6.238], [4.786, 2.916, 6.997], [0.88, 0.719, 6.994], [3.154, 5.448, 7.192], [5.816, 5.451, 7.776], [3.58, 0.733, 7.971], [2.082, 2.892, 8.0], [4.038, 2.565, 8.723], [1.647, 1.063, 8.721], [4.321, 6.219, 8.726], [1.956, 4.68, 8.764], [3.811, 4.319, 9.417], [2.488, 6.595, 9.442], [0.21, 1.827, 9.827], [2.934, 1.792, 10.275], [1.228, 4.408, 10.541], [5.033, 6.556, 10.54], [4.641, 4.664, 11.099], [1.628, 6.221, 11.135], [4.378, 1.055, 11.192], [1.51, 2.655, 11.213], [4.156, 2.818, 13.269], [0.218, 0.347, 13.421], [2.852, 0.398, 13.476], [2.734, 5.098, 13.506], [5.395, 5.094, 13.785], [1.373, 2.903, 13.866], [4.418, 6.36, 15.667], [4.912, 1.562, 15.665], [1.763, 6.31, 15.704], [3.332, 3.908, 15.73], [2.231, 1.488, 15.765], [5.244, 5.11, 17.856], [1.419, 2.705, 17.922], [3.015, 0.269, 17.987], [2.6, 5.135, 17.975], [4.055, 2.682, 17.931], [0.352, 0.274, 17.883], [3.304, 3.924, 20.184], [4.907, 1.471, 20.098], [1.81, 6.332, 20.199], [0.625, 3.898, 20.113], [2.227, 1.492, 20.202], [4.505, 6.331, 20.144]]}, "structure_relaxed_in_r2scan": {"lattice_angstrom": [[5.325, 0.0, 0.0], [0.659, 7.264, 0.0], [-0.808, 1.191, 38.101]], "species": ["Rh", "Mg", "Mg", "Mg", "Rh", "Rh", "Ga", "Rh", "Mg", "Rh", "Rh", "Mg", "Ga", "Mg", "Mg", "O", "O", "O", "O", "O", "O", "Ga", "Ga", "Ga", "Ga", "O", "O", "O", "O", "O", "O", "Ga", "Ga", "Ga", "Ga", "O", "O", "O", "O", "O", "O", "Ga", "Ga", "Ga", "Ga", "O", "O", "O", "O", "O", "O", "Ga", "Ga", "Ga", "Ga", "O", "O", "O", "O", "O", "O", "Ga", "Ga", "Ga", "Ga", "O", "O", "O", "O", "O", "O", "Ga", "Ga", "Ga", "Ga", "O", "O", "O", "O", "O", "O", "Ga", "Ga", "Ga", "Ga", "O", "O", "O", "O", "O", "O", "Ga", "Ga", "Ga", "Ga", "O", "O", "O", "O", "O", "O", "Mg", "Mg", "Ga", "Mg", "Rh", "Rh", "Mg", "Rh", "Ga", "Rh", "Rh", "Mg", "Mg", "Mg", "Rh", "Mg", "Mg", "Mg", "Rh", "Rh", "Rh", "Mg", "Mg", "Mg", "Rh", "Rh", "Rh"], "cartesian_positions_angstrom": [[4.916, 1.502, -15.747], [0.717, 3.919, -15.729], [4.446, 6.304, -15.702], [2.266, 1.565, -15.678], [1.782, 6.374, -15.653], [4.052, 2.876, -13.806], [2.759, 5.073, -13.802], [5.423, 5.101, -13.503], [0.176, 0.403, -13.46], [2.866, 0.344, -13.412], [1.51, 2.813, -13.26], [4.179, 2.662, -11.194], [1.72, 1.06, -11.189], [4.292, 6.211, -11.133], [1.975, 4.664, -11.096], [3.883, 4.406, -10.52], [2.364, 6.557, -10.537], [0.271, 1.788, -10.265], [2.876, 1.824, -9.821], [5.149, 6.593, -9.44], [1.148, 4.319, -9.413], [4.618, 4.682, -8.757], [1.656, 6.217, -8.727], [4.314, 1.062, -8.717], [1.373, 2.562, -8.72], [4.746, 2.893, -7.993], [0.916, 0.729, -7.964], [3.151, 5.453, -7.767], [5.816, 5.449, -7.185], [2.122, 2.916, -6.992], [3.542, 0.717, -6.987], [4.35, 6.212, -6.236], [1.963, 4.684, -6.236], [4.02, 2.582, -6.234], [1.644, 1.049, -6.22], [3.862, 4.343, -5.478], [2.456, 6.549, -5.472], [5.491, 1.819, -5.253], [2.828, 1.816, -4.716], [1.203, 4.344, -4.494], [5.112, 6.551, -4.493], [1.357, 2.582, -3.738], [4.298, 1.05, -3.738], [4.627, 4.682, -3.738], [1.687, 6.214, -3.738], [0.873, 0.713, -2.982], [4.781, 2.919, -2.982], [3.157, 5.448, -2.76], [5.819, 5.448, -2.225], [3.536, 0.713, -2.003], [2.119, 2.919, -2.003], [4.349, 6.214, -1.246], [1.965, 4.682, -1.246], [1.635, 1.05, -1.246], [4.019, 2.582, -1.246], [3.865, 4.345, -0.489], [2.449, 6.551, -0.489], [5.49, 1.816, -0.267], [2.827, 1.816, 0.267], [1.203, 4.345, 0.489], [5.111, 6.551, 0.489], [1.357, 2.582, 1.246], [4.298, 1.05, 1.246], [4.627, 4.682, 1.246], [1.687, 6.214, 1.246], [0.873, 0.713, 2.003], [4.781, 2.919, 2.003], [3.157, 5.448, 2.225], [0.494, 5.448, 2.76], [3.536, 0.713, 2.982], [2.119, 2.919, 2.982], [4.349, 6.214, 3.738], [1.965, 4.682, 3.738], [1.635, 1.05, 3.738], [4.019, 2.582, 3.738], [3.865, 4.344, 4.494], [2.448, 6.551, 4.492], [5.49, 1.816, 4.716], [2.829, 1.818, 5.252], [1.198, 4.342, 5.477], [5.118, 6.549, 5.472], [4.306, 1.049, 6.22], [1.357, 2.582, 6.233], [4.623, 4.684, 6.237], [1.686, 6.212, 6.235], [4.783, 2.916, 6.991], [0.878, 0.716, 6.986], [3.151, 5.449, 7.184], [5.811, 5.452, 7.766], [3.576, 0.728, 7.963], [2.082, 2.892, 7.992], [4.033, 2.561, 8.72], [1.65, 1.06, 8.716], [4.317, 6.216, 8.728], [1.954, 4.681, 8.755], [3.808, 4.318, 9.412], [2.484, 6.592, 9.439], [0.211, 1.822, 9.819], [2.932, 1.787, 10.264], [1.218, 4.406, 10.516], [5.021, 6.557, 10.539], [4.636, 4.659, 11.095], [1.624, 6.21, 11.131], [4.381, 1.061, 11.19], [1.514, 2.663, 11.188], [4.17, 2.824, 13.252], [0.197, 0.341, 13.413], [2.832, 0.413, 13.467], [2.747, 5.104, 13.502], [5.417, 5.066, 13.804], [1.389, 2.864, 13.795], [4.426, 6.373, 15.648], [4.912, 1.566, 15.671], [1.77, 6.315, 15.701], [3.338, 3.924, 15.73], [2.232, 1.512, 15.759], [5.259, 5.114, 17.834], [1.423, 2.699, 17.932], [3.017, 0.268, 17.978], [2.609, 5.125, 18.002], [4.054, 2.686, 17.939], [0.361, 0.28, 17.884], [3.307, 3.918, 20.215], [4.912, 1.471, 20.125], [1.82, 6.339, 20.221], [0.633, 3.908, 20.112], [2.23, 1.489, 20.224], [4.519, 6.324, 20.146]]}}], "notes_on_the_results": {"notes": ["in its cell the two crystals have mixed, so the interface isn't abrupt: the barrier there is that of the mixed layer found, and not of the contact's own crystal and face, and the interface energy includes the heat of that reaction, as far as this thin cell and short search let it go", "the search could add or remove atoms at the chemical potentials given, as if from a reservoir, and the interface energy includes what that gained; had the two crystals been their only source, with pure elements left over, the same cells would give −0.32 J/m², or less if those elements reacted in turn"]}, "run_times": ["structure search with the learned potential PET-MAD, 2 runs (125 to 128 atoms): 647 to 743 s each on 16 vCPUs (AMD EPYC).", "r²SCAN relaxation in our DFT code (128 atoms): 197 s on 16 vCPUs (Intel Xeon).", "r²SCAN single point in our DFT code (128 atoms): 670 s on 16 vCPUs (Intel Xeon)."]}